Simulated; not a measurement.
{"formula": "Na2Cu3Ge4O12", "space_group": "P-1", "property": "orbital make-up of the electronic states", "method": {"name": "r²SCAN+U (U = 3 eV on Cu), with Löwdin's projections of the states", "program": "our DFT code", "known_error": "In our tests on eleven compounds of Cr to Ni, VASP's U, which acts on other orbitals than our DFT code's, gave the d states 1 to 9 points more of the valence edge, in one made the lowest empty state another band's, and moved the d states' centre up by up to 0.4 eV and the anion's p down by up to 0.6 in the five where those were compared, while another choice of orbitals often changes a share by 10 to 60% of itself."}, "notes": ["Our DFT code projects the states on free atoms' orbitals, made orthogonal by Löwdin's method, and our own script averages over energy, so counts and shares are approximate.", "A shell's centre is the mean energy of the middle 80% of its filled states, over all its element's atoms, and its marks are the means around their 10% and 90% points. Its count includes its share of the bonds, so a formally empty shell has one too.", "What a shell has below the lowest energy that is counted, as in the 2s bands of N, O and F, is left out, so its count can be short.", "Energies are from the valence-band top, and states are counted down to −12 eV, or −17 for Ge 4s. A shell may have gaps between its marks, so its centre is a mean and needn't be a level. Weight in a distant band can pull a mark far out, and the centre too.", "The U lowers the filled states of the shell that it acts on and raises the empty ones, so these figures depend on its size.", "The shares of the highest filled and the lowest empty state are means over any states that are degenerate with them. Those within 0.3 eV can differ, since a flatter band nearby can outweigh that state.", "The rest of the states lies in shells that aren't named, such as most elements' outer s, or in no orbital, as between the atoms. Most metals' empty p shells aren't projected on, so their neighbours' counts and shares take in part of that weight.", "The remaining notes are on the crystal's structure and ground state.", "In our tests on ten oxides and oxychlorides of divalent Cu, the gap in r²SCAN with a U missed measured ones by 0.4 eV on average, and was from 1.0 too narrow to 0.4 too wide.", "r²SCAN+U can choose the wrong magnetic order, or give one to a crystal that really has none."], "caution": "The crystal's structure or ground state is in some doubt; see the notes after the results.", "values": {"filled_shells": {"Cu 3d": {"electrons_per_atom": 9.2, "centre_eV": -3.22, "lower_mark_eV": -5.4, "upper_mark_eV": -1.3}, "Ge 4s": {"electrons_per_atom": 0.5, "centre_eV": -7.81, "lower_mark_eV": -9.1, "upper_mark_eV": -4.4}, "Ge 4p": {"electrons_per_atom": 1.0, "centre_eV": -4.65, "lower_mark_eV": -6.6, "upper_mark_eV": -2.1}, "O 2p": {"electrons_per_atom": 5.1, "centre_eV": -2.96, "lower_mark_eV": -6.3, "upper_mark_eV": -0.9}}, "shares_within_0.3_eV_of_the_valence_band_top_percent": {"O 2p": 74, "Cu 3d": 21, "Ge 4p": 1, "the rest": 4}, "shares_within_0.3_eV_of_the_conduction_band_bottom_percent": {"Cu 3d": 67, "O 2p": 24, "Ge 4p": 2, "Ge 4s": 1, "the rest": 6}, "shares_of_the_highest_filled_state_percent": {"O 2p": 75, "Cu 3d": 21, "Ge 4p": 1, "the rest": 3}, "shares_of_the_lowest_empty_state_percent": {"Cu 3d": 69, "O 2p": 19, "Ge 4p": 3, "Ge 4s": 2, "the rest": 7}, "other_spins_edge_below_the_valence_band_top_eV": 0.24, "other_spins_edge_above_the_conduction_band_bottom_eV": 0.07, "top_and_bottom_have_opposite_spins": true}, "structure": {"cell": {"a": 5.491, "b": 6.208, "c": 7.685, "alpha": 87.6, "beta": 77.63, "gamma": 87.16}, "sites": [["Na", "2i", 0.0912, 0.245, 0.5908], ["Cu", "1a", 0, 0, 0], ["Cu", "2i", 0.4908, 0.8428, 0.177], ["Ge", "2i", 0.2442, 0.3975, 0.182], ["Ge", "2i", 0.3066, 0.7794, 0.6276], ["O", "2i", 0.0633, 0.5948, 0.6806], ["O", "2i", 0.2342, 0.9932, 0.7744], ["O", "2i", 0.2705, 0.1674, 0.055], ["O", "2i", 0.2764, 0.6549, 0.09], ["O", "2i", 0.2967, 0.8834, 0.4169], ["O", "2i", 0.4168, 0.3659, 0.355]], "relaxed_in": "r²SCAN+U (U = 3 eV on Cu)", "starting_structure": "a measured one from the Crystallography Open Database"}, "ground_state": {"method": "r²SCAN+U", "program": "our DFT code", "energy_above_hull_meV_per_atom": 20, "magnetic_order": "ferrimagnetic", "kind_of_order_is_decided_in_this_method": false}, "notes_on_the_results": {"notes": ["The remaining notes are on the crystal's structure and ground state.", "The magnetic order is undecided, since the lowest states are too close to rank with confidence.", "The gap depends on the order: in r²SCAN+U and on the same k-points, another state, with opposed spins and no net moment, has a gap that is 0.14 eV wider.", "The electrons with a U may settle in several states, and this is the lowest that a search found in this cell."]}, "run_times": {"this_property": ["Our DFT code, r²SCAN+U single point with density of states (21 atoms, 80 k-points, 792-point k-mesh for the density of states, spin-polarised): 5.6 min on 16 vCPUs (AMD EPYC)."]}}